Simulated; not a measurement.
{"formula": "Rb3TlW2S8", "space_group": "P-3m1", "property": "orbital make-up of the electronic states", "method": {"name": "r²SCAN+rVV10, with Löwdin's projections of the states", "program": "our DFT code", "known_error": "In our tests on 61 crystals, our DFT code and VASP agreed within 0.05 eV on a centre and 1 point on a share nine times in ten, but another choice of orbitals often changes a share by 10 to 60% of itself, and typically moves a centre by 0.1 eV, or by 0.3 for an early metal's d and 0.7 for a metal's p."}, "notes": ["Our DFT code projects the states on free atoms' orbitals, made orthogonal by Löwdin's method, and our own script averages over energy, so counts and shares are approximate.", "A shell's centre is the mean energy of the middle 80% of its filled states, over all its element's atoms, and its marks are the means around their 10% and 90% points. Its count includes its share of the bonds, so a formally empty shell has one too.", "Energies are from the valence-band top, and states are counted down to −17 eV. A shell may have gaps between its marks, so its centre is a mean and needn't be a level. Weight in a distant band can pull a mark far out, and the centre too.", "The shares of the highest filled and the lowest empty state are means over any states that are degenerate with them. Those within 0.3 eV can differ, since a flatter band nearby can outweigh that state.", "The rest of the states lies in shells that aren't named, such as most elements' outer s, or in no orbital, as between the atoms. Most metals' empty p shells aren't projected on, so their neighbours' counts and shares take in part of that weight.", "These states are calculated without spin–orbit coupling, which would split Rb 4p, Tl 6p and W 5d.", "The remaining notes are on the crystal's structure and ground state.", "The gap in r²SCAN+rVV10 is typically 20 to 30% too narrow, by our tests.", "With spin–orbit coupling a gap in r²SCAN+rVV10 is usually too narrow, so it needn't be nearer the real one than the gap without."], "values": {"filled_shells": {"Rb 4p": {"electrons_per_atom": 6.0, "centre_eV": -10.29, "lower_mark_eV": -10.5, "upper_mark_eV": -9.9}, "Tl 6s": {"electrons_per_atom": 1.8, "centre_eV": -3.86, "lower_mark_eV": -6.2, "upper_mark_eV": -0.3}, "Tl 6p": {"electrons_per_atom": 1.1, "centre_eV": null, "lower_mark_eV": null, "upper_mark_eV": -1.3}, "W 5d": {"electrons_per_atom": 4.6, "centre_eV": null, "lower_mark_eV": null, "upper_mark_eV": -2.4}, "S 3p": {"electrons_per_atom": 4.6, "centre_eV": -1.91, "lower_mark_eV": -3.5, "upper_mark_eV": -0.4}}, "shares_within_0.3_eV_of_the_valence_band_top_percent": {"S 3p": 81, "Tl 6s": 10, "W 5d": 4, "Tl 6p": 1, "the rest": 4}, "shares_within_0.3_eV_of_the_conduction_band_bottom_percent": {"W 5d": 49, "S 3p": 25, "Tl 6p": 13, "the rest": 13}, "shares_of_the_highest_filled_state_percent": {"S 3p": 69, "Tl 6s": 20, "W 5d": 6, "the rest": 5}, "shares_of_the_lowest_empty_state_percent": {"W 5d": 49, "S 3p": 19, "Tl 6p": 16, "the rest": 16}}, "structure": {"cell": {"a": 7.247, "c": 9.677}, "sites": [["Rb", "1a", 0, 0, 0], ["Rb", "2d", "1/3", "2/3", 0.3589], ["Tl", "1b", 0, 0, 0.5], ["W", "2d", "1/3", "2/3", 0.7971], ["S", "2d", "1/3", "2/3", 1.0204], ["S", "6i", 0.169, 0.831, 0.7184]], "relaxed_in": "r²SCAN+rVV10", "starting_structure": "a calculated one from the Alexandria database"}, "ground_state": {"method": "r²SCAN+rVV10", "program": "our DFT code", "energy_above_hull_meV_per_atom": 72, "magnetic_order": "none"}, "notes_on_the_results": {"notes": ["Part of Tl 6p lies far down, among the s bands, which pull its lower mark down to −12.1 eV, and can pull its centre too, which comes out at −5.44 eV, so neither is given as a value.", "Part of W 5d lies far down, among the s bands, which pull its lower mark down to −8.4 eV, and can pull its centre too, which comes out at −3.19 eV, so neither is given as a value.", "The highest energy at which Rb 4p holds most of the states is −9.85 eV, and the next band begins 4.05 eV above that."]}, "run_times": {"this_property": ["Our DFT code, r²SCAN+rVV10 single point with density of states (14 atoms, 48 k-points, 486-point k-mesh for the density of states): 32 s on 16 vCPUs (Intel Xeon)."]}}